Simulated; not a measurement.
{"formula": "SrCa3O4", "space_group": "Pm-3m", "property": "point defect", "of": {"defect": "Fe on Ca's site"}, "method": {"name": "HSE06 supercell at one k-point, with the atoms held where r²SCAN left them after a search in PBEsol, and corrected for its size", "program": "VASP 6.6.1, with our DFT code for the band gap and the permittivities, and pydefect 0.10.1 for the correction", "known_error": "Twelve levels of V to Ni in five semiconductors, none an oxide or halide, lay 0.2 eV too near the valence band on average and up to 0.75."}, "notes": ["An electron that might trap itself beside it wasn't sought. Only the nearest neighbours are listed, so longer bonds may be left out.", "The remaining notes are on the crystal's structure and ground state.", "The gap in r²SCAN is typically 20 to 30% too narrow, by our tests."], "caution": "Some of these results are doubtful; see the notes after them.", "structure": {"cell": {"a": 4.901}, "sites": [["Sr", "1a", 0, 0, 0], ["Ca", "3c", 0, 0.5, 0.5], ["O", "1b", 0.5, 0.5, 0.5], ["O", "3d", 0.5, 0, 0]], "relaxed_in": "r²SCAN", "starting_structure": "a calculated one from the Materials Project"}, "values": {"host_band_gap_eV": 5.03, "stable_charges": [2, 1, 0, -1], "transition_levels": [{"charges": "+2/+1", "above_valence_band_eV": 0.28, "below_conduction_band_eV": 4.75}, {"charges": "+1/0", "above_valence_band_eV": 2.25, "below_conduction_band_eV": 2.77}, {"charges": "0/-1", "above_valence_band_eV": 4.31, "below_conduction_band_eV": 0.71}]}, "ground_state": {"method": "r²SCAN", "program": "our DFT code", "energy_above_hull_meV_per_atom": 45, "magnetic_order": "none"}, "notes_on_the_results": {"notes": ["Charges from +4 to −2 were calculated, in a supercell of 64 atoms whose images lie 9.8 Å apart. There, at one mean-value k-point, away from Γ, VASP relaxed 42 defect structures with PBEsol, and then, with r²SCAN, the best at each charge that the defect held. A relaxation stops, often at its first step in the second functional, once it is predicted to gain under 4 meV more in the first or 8 meV in the second, and that gain is counted. One that runs out of steps may have up to 50 meV left. The size correction (after Kumagai and Oba) uses a static permittivity of 18.2.", "VASP then ran HSE06 on six of the defect's structures and on the perfect cell, with the atoms held. Those are the states that were stable in r²SCAN or might become so, with any other spin that lay lowest in PBEsol but that neither of the two could hold, and the hybrid hasn't tested any other charge. The valence-band top is the perfect cell's highest level, moved by r²SCAN's step from its k-point to the true top, and the gap of 5.0 eV is HSE06's by our DFT code.", "As the Fermi level rises through the gap, the defect's charge goes from +2 to +1, then 0, then −1. (+2/+1) lies 0.28 eV above the valence-band top and 4.75 eV below the conduction-band bottom. (+1/0) lies 2.25 eV above the valence-band top and 2.77 eV below the conduction-band bottom. (0/−1) lies 4.31 eV above the valence-band top and 0.71 eV below the conduction-band bottom.", "Counting from the valence-band top, the study from r²SCAN's energies, in the same gap, has (+2/+1) at 0.82 eV; (+1/0) at 2.50 eV; (0/−1) at 4.08 eV.", "At a charge of 0, with four unpaired electrons and 93% of the atoms' spin on one Fe, it has 3 O at 1.96 Å, where Ca had 6 O at 2.45 Å (of which 3 O are now 3.12 Å away), and lies 0.7 Å off the site. At a charge of −1, with three unpaired electrons and 97% of the atoms' spin on one Fe, it has 3 O at 2.20 to 2.23 Å, where Ca had 6 O at 2.45 Å (of which 3 O are now 2.88 to 2.96 Å away), and lies 0.5 Å off the site. At a charge of +1, with five unpaired electrons and 86% of the atoms' spin on one Fe, it has 4 O at 1.95 to 2.02 Å, where Ca had 6 O at 2.45 Å (of which 2 O are now 2.96 Å away), and lies 0.4 Å off the site. At a charge of +2, with four unpaired electrons and 92% of the atoms' spin on one Fe, it has 5 O at 1.90 to 2.09 Å, where Ca had 6 O at 2.45 Å (of which 1 O is now 2.93 Å away), and lies 0.3 Å off the site.", "At a charge of +4 and −2 at least one starting structure didn't settle, or rearranged the whole cell, and is left out. Where Fe has a partly filled d or f shell, its levels are less sure, since its structures and spins come from semilocal functionals, and a hybrid too can misplace such a shell. That near the valence-band top, and at so high a charge, (+2/+1) may not lie in the gap at all, given the error of the correction for the cell's size.", "HSE06 often makes so wide a gap too narrow, by a few tenths of an eV or, in the widest, by over 2 eV, so levels may lie further from one edge or both than is given, and one just inside the true gap may be missed."]}, "run_times": {"this_property": ["Our DFT code, r²SCAN single point (8 atoms, 5×5×5 k-mesh): 4 s on 4 vCPUs (Intel Xeon 6975P-C).", "Our DFT code, HSE06 single point (8 atoms, 54 k-points): 6 s on 16 vCPUs (Intel Xeon).", "Our DFT code, r²SCAN single point with band energies (8 atoms, 256 k-points, bands at 4 k-points): 6 s on 4 vCPUs (Intel Xeon 6975P-C).", "Our DFT code, r²SCAN DFPT Γ-point phonons, permittivity and Born charges with their ground state (8 atoms, 5×5×5 k-mesh, further k-points of its own for the field's response): 37 s on 4 vCPUs (Intel Xeon Platinum 8375C).", "pydefect, finite-size charge corrections, 46 runs: 1 to 3 s each on 4 vCPUs, summing to 1.8 min.", "Its runs, timed or not, include those on the perfect crystal, and the semilocal search for the defect's structures."]}}